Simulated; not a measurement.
{"formula": "V2Co2Rh", "space_group": "P4/mbm", "property": "electric field gradients and quadrupole couplings", "method": {"name": "r²SCAN", "program": "dft", "known_error": "In our tests on 74 crystals, none a known magnet or with a U, 83 quadrupole couplings lay typically 10% from the measured ones, but small ones can be far off, and in four salts with nearly degenerate d orbitals Fe's Mössbauer splittings were mostly 1.6 to 3 times too large."}, "notes": ["The gradients are for atoms at rest. Vzz is the tensor's principal value of largest size. A coupling is the size of eQVzz/h, for the isotope's tabulated quadrupole moment Q (Stone, IAEA, INDC(NDS)-0833, 2021).", "The gradients are those of the magnetic state, whose order, uneven filling of the orbitals or slight distortion can give a site a gradient or an asymmetry that the structure's symmetry forbids. Where it makes a site's atoms differ, the largest is given. An NQR line leaves out the hyperfine field of that order, which would split it.", "The remaining notes are on the crystal's structure and ground state.", "r²SCAN puts the magnetic metals Cr, Fe and Co too low in energy beside many of their compounds, so one that has been made can seem unstable, most of all where that element is among its competing phases."], "caution": "Some of these results are doubtful; see the notes after them.", "values": {"sites": {"V": {"Vzz_1e21_V_per_m2": -0.98, "asymmetry": 0.79, "Vzz_axis": "at right angles to c", "isotope": "51V", "quadrupole_coupling_size_MHz": 1.23, "highest_NQR_line_MHz": 0.246}, "Co": {"Vzz_1e21_V_per_m2": 4.77, "asymmetry": 0.73, "isotope": "59Co", "quadrupole_coupling_size_MHz": 48.5, "highest_NQR_line_MHz": 9.8}, "Rh": {"Vzz_1e21_V_per_m2": 2.09, "asymmetry": 0.0}}}, "structure": {"cell": {"a": 6.612, "c": 2.754}, "sites": [["V", "4g", 0.172, 0.672, 0], ["Co", "4h", 0.3708, 0.8708, 0.5], ["Rh", "2b", 0, 0, 0.5]], "relaxed_in": "r²SCAN", "starting_structure": "a calculated one from the Alexandria database"}, "ground_state": {"method": "r²SCAN", "program": "dft", "energy_above_hull_meV_per_atom": 107, "magnetic_order": "antiferromagnetic", "kind_of_order_is_decided_in_this_method": false}, "notes_on_the_results": {"notes": ["By Löwdin's projections, V's d orbitals hold 3.96 electrons, and dxy + dx²−y² − (dxz + dyz)/2 − dz² is −0.07, with z along the axis of Vzz. These counts move charge from anions to cations, so they compare only between sites with like neighbours, and to about 0.03 electron. A positive imbalance makes Vzz more positive, but uneven p orbitals, which aren't counted, often outweigh it.", "At Co and Rh, a coarser mesh of k-points may change the gradient by up to a quarter, or by 0.04 × 10²¹ V/m² where it is small.", "The remaining notes are on the crystal's structure and ground state.", "The magnetic order is undecided, since the lowest states are too close to rank with confidence. DFT often gives a metal weak moments that the real one lacks, so this one's may not be real."]}, "run_times": {"this_property": ["r²SCAN single point with electric field gradients, 2 runs (10 atoms, spin-polarised): 2.1 min (1,470 k-points) and 4.2 min (3,240 k-points) on 16 vCPUs (AMD EPYC).", "r²SCAN single point (10 atoms, 704 k-points, spin-polarised): 74 s on 16 vCPUs (AMD EPYC).", "Together these used 2.0 vCPU-hours."]}}